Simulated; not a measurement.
{"step": "MoCp2Cl2* → MoCp2Cl* + Cl*", "covered_by": "H*, 20 in the cell, or 11.4 a nm²", "abbreviations": {"Cp": "cyclopentadienyl, C5H5"}, "face": "Mo(110)", "about": "Part of a network of reactions for the thermal atomic layer deposition of Mo on itself. The slab was cut from the crystal at rev-vdW-DF2's lattice (a = 3.149 Å), and is 6.7 Å thick, with its lowest 50% of atoms held. In rev-vdW-DF2's tests of this slab with Cl, CO and an adatom, a finer k-mesh than the energies' moved an energy of adsorption by up to 0.03 eV (1.5%), a wider cell (where the site was the same) by 0.02 eV (0.8%), and more held layers by 0.02 eV (0.9%), where the percentages are of those energies' mean size. ", "method": "Plane-wave PAW DFT in our DFT code. rev-vdW-DF2 made the structures and vibrations, from starts that learned potentials proposed, and r²SCAN+rVV10, optB88-vdW and RPBE are single points on those structures. optB88-vdW is close kin to rev-vdW-DF2, so their agreement shows little. RPBE has no dispersion, so it binds large fragments too weakly, to the slab and to each other. A star marks what is adsorbed. Energies are electronic, with no zero-point energy unless they say so. PET-MAD ran with D3 dispersion. The slab is Mo100, with its lowest 50 atoms held, in a cell of 1.75 nm² by 27.5 Å, with a dipole correction. Its k-mesh is 2×2 shifted for structures and 3×3 for energies, which are extrapolated from a Gaussian smearing of 0.2 eV. Each energy had a search for lower electronic states. rev-vdW-DF2's also tested for a magnet, and the other methods have spin only where it found one. In a bond or a structure the slab's atoms are marked (s) and the layer's (l), and z is from the slab's highest atom under the layer alone. Atoms count as bonded within 1.22 times the sum of their covalent radii plus 0.1 Å, and hollows of different stacking aren't told apart. Wavenumbers are with the slab held still, so by the reduced mass the stretch of a bond to one of its atoms is too low, by up to about half where that atom is much the lighter. The layer is held still too, so the stretch of a heavy atom's bond to one of its light atoms can be several times too low. The layer's copies are spectators, and whatever the equation names is added to them. Every structure has that same count, which stay whole on the slab but are arranged anew, and its energy is taken against the layer alone, as its own search arranged it, which needn't be the lowest way. What is added can squeeze the spectators into the rest of a small cell, which can cost more than on a wide face at this coverage. Only a metal atom that is added, bare or in a complex, may bond to spectators, and not if one of its ligands is their like. Any other bond to one counts as another species, and so as another step. Whether such a layer would form, or last at a process's temperature, isn't tested here. Each reactant and product is at its lowest found, in a cell of its own with the whole layer. But MoCp2Cl2* was sought by landing the free molecule, so a lower form may lie behind a barrier. A path may pass through such a form, and the values still count from the given one.", "the_layer_alone_in_rev-vdW-DF2": {"copies_by_their_bonds": {"H to 3 Mo": 20}}, "search": "The learned potential PET-MAD began 18 scans and 40 guesses with the bonds half made, tried tops in 64 further arrangements of the spectators, and refined the lowest. A further search put DFT's top on the clean face among the spectators. DFT tried only the lowest few paths, and a lower one may exist. Moves between sites, of the spectators too, are taken to be faster than the step.", "known_errors": ["Against 15 barriers of small molecules on Ru, Rh, Ir and NiAl, derived from measurements (three are those of functionals that match molecular beams, one of them RPBE), the mean absolute error was 0.41 eV (46% of the mean size) in rev-vdW-DF2, 0.50 (55%) in r²SCAN+rVV10, 0.35 (39%) in optB88-vdW and 0.16 (18%) in RPBE. On average rev-vdW-DF2 put the 7 from the gas 0.56 eV (77%) too low, the 5 splittings on the surface 0.29 eV (31%) too low and the 3 recombinations 0.28 eV (22%) too high. In rev-vdW-DF2, 29 differences between them of over 0.2 eV (0.87 on average) were 58% off, and 86% had the right sign. So rev-vdW-DF2 missed our pass mark (0.2 eV and 25%, with differences under 50% off and 85% right in sign). RPBE met it. Trends between faces are barely tested. No measured case had a halogen, a precursor or a large ligand, or was on Mo or a silicide.", "In all 26 whole reactions that were checked against tabulated enthalpies (of metal halides, carbonyls and RuO₄), all four methods put the way from the gaseous precursor to the film too far uphill, by a mean 1.6 to 1.9 eV a molecule (47% to 57% of the mean size). Their spread doesn't show this error, and how it's shared among the steps is unknown.", "That check is of clean faces. Among spectators only two values were checked, water's binding among O on Ru and CO's barrier to burning among O on Rh (with 0.44 of a layer, against the measured 0.5), and the mean absolute error was 0.18 eV (20% of the mean size) in rev-vdW-DF2, 0.33 (37%) in r²SCAN+rVV10, 0.18 (21%) in optB88-vdW and 0.27 (30%) in RPBE. These are too few for a pass.", "A lower arrangement may exist. A fragment that is no step's reactant has seldom had such a start.", "Of 161 random states and tops on covered faces, a search twice as long from another seed found one lower by over 0.1 eV for 29 (18%), by 1.12 eV at most, and only a higher one for 25. It found one for 1 of the 2 that had none.", "In 14 random cases with no spin in the narrower cells, VASP's r²SCAN+rVV10 gave the saddles' heights over their two ends within 0.008 eV of this program's on average (1.0% of their mean size), and 0.04 eV at worst."], "outcome": "The top is a saddle that was converged on DFT's forces, with a negative curvature along its mode. DFT relaxations from its two sides gave the structures before and after it. Those could stop at 0.05 eV/Å, so either may be a shelf and no true minimum.", "top_above_the_reactants_eV": {"covered": {"rev-vdW-DF2": 0.03, "r²SCAN+rVV10": -0.08, "optB88-vdW": 0.02, "RPBE": -0.07, "range": "0.11 eV, of values near zero (0.11 eV without RPBE)"}, "clean": {"rev-vdW-DF2": 0.26, "r²SCAN+rVV10": 0.28, "optB88-vdW": 0.28, "RPBE": 0.29}}, "top_above_the_free_molecule_eV": {"covered": {"rev-vdW-DF2": -2.29, "r²SCAN+rVV10": -2.61, "optB88-vdW": -2.36, "RPBE": -0.69, "range": "1.92 eV, 97% of their mean size (0.32 eV without RPBE)", "signs": "agree"}, "clean": {"rev-vdW-DF2": -3.02, "r²SCAN+rVV10": -3.32, "optB88-vdW": -2.81, "RPBE": -0.64}}, "rise_of_the_top_from_the_clean_face_eV": {"rev-vdW-DF2": 0.72, "r²SCAN+rVV10": 0.71, "optB88-vdW": 0.46, "RPBE": -0.05, "range": "0.77 eV, 159% of their mean size (0.26 eV without RPBE)", "signs": "differ, but only by RPBE's"}, "rates": {"about": "By transition-state theory, at kT/h over the highest in free energy of the top and the two sides, with no tunnelling, diffusion or count of equivalent paths. Where two fragments meet, a constant is per site, and is to be multiplied by both coverages. The adsorbate's atoms vibrate harmonically on a rigid slab, with imaginary modes and those under 50 cm⁻¹ raised to that, which understates the entropy of what is loosely bound. They leave out the layer's own vibrations and the entropy of its arrangements. The products apart have no energy here, so no rise to them is counted.", "°C": [200, 300, 400], "forward": {"rev-vdW-DF2_zero_point_change_to_the_top_eV": -0.02, "rev-vdW-DF2_prefactor_over_the_top_at_300_°C_per_s": "3.6e+12", "log10_rate_constant_per_s": {"rev-vdW-DF2": [12.4, 12.5, 12.5], "r²SCAN+rVV10": [13.0, 13.1, 13.1], "optB88-vdW": [12.5, 12.5, 12.6], "RPBE": [13.0, 13.1, 13.1], "range": [0.6, 0.6, 0.6], "range_without_RPBE": [0.6, 0.6, 0.6]}}, "from_the_gas": {"about": "Of an ideal gas that is trapped at every collision, and then either leaves or takes this step, on 15 sites a nm². It assumes a free way to where the path begins, which may be a ready hole in the layer, so the real chance may be orders of magnitude lower.", "collisions_per_site_and_s_at_10_Pa": [4700.0, 4300.0, 3900.0], "log10_chance_per_collision_if_the_way_in_is_free": {"rev-vdW-DF2": [0.0, 0.0, 0.0], "r²SCAN+rVV10": [0.0, 0.0, 0.0], "optB88-vdW": [0.0, 0.0, 0.0], "RPBE": [0.0, -0.1, -0.2], "range": [0.0, 0.1, 0.2], "range_without_RPBE": [0.0, 0.0, 0.0]}}}, "in_rev-vdW-DF2": {"apart": {"MoCp2Cl2*": "Cl to 2 Mo (×2)"}, "along_the_path": {"before": {"eV_against_the_top_on_the_structures_mesh": 0.0, "parting_Mo1–Cl23_Å": 2.93, "bonded": "Cl to 2 Mo (×2)"}, "top": {"eV_against_the_top_on_the_structures_mesh": 0.0, "parting_Mo1–Cl23_Å": 3.06, "bonded": "Cl to 2 Mo; Cl to 3 Mo"}, "after": {"eV_against_the_top_on_the_structures_mesh": -0.03, "parting_Mo1–Cl23_Å": 3.59, "bonded": "Cl to 2 Mo; Cl to 3 Mo"}}, "at_the_top": {"bonds_to_the_slab_Å": {"Cl22–Mo(s)": [2.51, 2.85], "Cl23–Mo(s)": [2.48, 2.55, 2.95]}, "own_bonds_Å": {"Mo1–C2": 2.27, "Mo1–C4": 2.32, "C2–C4": 1.44, "Mo1–C6": 2.35, "C4–C6": 1.41, "Mo1–C8": 2.28, "C6–C8": 1.44, "Mo1–C10": 2.27, "C2–C10": 1.43, "C8–C10": 1.43, "Mo1–C12": 2.35, "Mo1–C14": 2.28, "C12–C14": 1.43, "Mo1–C16": 2.26, "C14–C16": 1.43, "Mo1–C18": 2.27, "C16–C18": 1.44, "Mo1–C20": 2.32, "C12–C20": 1.41, "C18–C20": 1.44, "Mo1–Cl22": 2.55}, "bader_charge_e": -0.55, "bader_charges_e": {"Mo1": 1.27, "C2": -0.13, "C4": -0.12, "C6": -0.11, "C8": -0.15, "C10": -0.13, "C12": -0.11, "C14": -0.15, "C16": -0.13, "C18": -0.13, "C20": -0.12, "Cl22": -0.61, "Cl23": -0.59}, "work_function_eV": {"the_layer_alone": 4.84, "with_it": 3.58}, "moment_of_the_cell_μB": 0.24, "wavenumbers_cm-1": "34i 30 43 50 53 59 70 81 113 149 175 184 195 240 242 307 325 342 347 361 405 562 572 581 583 757 780 785 796 799 809 817 818 827 833 868 878 884 897 972 974 999 1007 1035 1045 1048 1050 1101 1103 1237 1241 1332 1338 1350 1358 1387 1388 1416 1422 3047 3118 3136 3139 3145 3150 3150 3153 3161 3169", "to_the_nearest_spectators_Å": ["H9–H(l) 2.13", "H15–H(l) 2.46", "H13–H(l) 2.81"], "structure_Å": "Mo1 0.00 0.00 4.33; C2 1.38 -0.46 6.08; H3 1.43 0.15 6.97; C4 0.54 -1.62 5.90; H5 -0.17 -2.01 6.63; C6 0.83 -2.17 4.64; H7 0.34 -3.04 4.19; C8 1.81 -1.34 4.00; H9 2.21 -1.49 3.00; C10 2.18 -0.29 4.90; H11 2.95 0.46 4.74; C12 -2.17 0.89 4.19; H13 -2.96 0.39 3.63; C14 -1.21 1.80 3.64; H15 -1.16 2.12 2.60; C16 -0.31 2.21 4.68; H17 0.48 2.96 4.59; C18 -0.71 1.51 5.86; H19 -0.27 1.62 6.84; C20 -1.85 0.68 5.55; H21 -2.39 0.04 6.24; Cl22 -0.93 -1.20 2.28; Cl23 1.56 1.27 2.02; Mo(s) -0.29 -2.79 0.01; Mo(s) -1.21 -0.26 -0.03; Mo(s) 1.57 -0.19 -0.07; Mo(s) 0.60 2.34 0.00; Mo(s) 3.39 2.34 -0.03; H(l) 2.84 -1.17 0.99; H(l) -1.73 3.97 1.07; H(l) -3.50 1.40 1.07"}}, "notes": ["MoCp2Cl2* is bound differently on the clean face (Mo to 1 Mo; C to 2 Mo (×2); C to 1 Mo (×3); H to 1 Mo; Cl to 2 Mo; Cl to 1 Mo), so the two faces' values are of unlike states.", "The two faces' tops are bound in unlike ways, so their difference includes a change of path.", "Where a top lies below the reactants or the products, the barrier is only the rise to the higher of those."], "doubts": ["The barrier to getting through the layer from the gas has no estimate here, and may be what limits this step.", "Some of these results are doubtful; see the notes after them."], "notes_on_the_results": {"doubts": ["In rev-vdW-DF2 1 of 6 starts of MoCp2Cl2* didn't stay as they were. The lowest of those became MoH(cyclo[CCHCHCHCH])CpCl2*, 0.47 eV below the given state, which may be short-lived.", "In rev-vdW-DF2 1 of 5 starts of MoCp2Cl2* on the clean face didn't stay as they were. The lowest of those became Mo(cyclo[CCHCHCHCH])CpCl* + Cl* + H*, 3.15 eV below the given state, which may be short-lived.", "On PET-MAD 28 of 64 starts of MoCp2Cl2* on the clean face broke up, so it may split as it lands. Its state is only the lowest that stayed whole."]}, "run_times": ["a search for a fragment's layers with the learned potential PET-MAD (142 atoms): 2,122 s on 16 vCPUs (AMD EPYC).", "anneals by molecular dynamics, and relaxations with a learned potential, and not DFT (120 atoms): 104 s on one shared H100.", "relaxations with a learned potential, and not DFT (120 atoms): 1 s on one shared H100.", "rev-vdW-DF2 relaxation of a slab in our DFT code, 4 runs (120 atoms): 72 to 83 s each on 16 vCPUs (AMD EPYC).", "rev-vdW-DF2 single point on a slab in our DFT code, with a search for lower electronic states, 3 runs (120 atoms): 57 to 734 s each on 16 vCPUs (AMD EPYC).", "a search for a fragment's poses with the learned potential PET-MAD (123 atoms): 696 s on 16 vCPUs (AMD EPYC).", "a search for a step's saddles with the learned potential PET-MAD, 3 runs (123 to 143 atoms): 1,166 to 2,912 s each on 16 vCPUs (AMD EPYC).", "a search for a fragment's poses among spectators with the learned potential PET-MAD (143 atoms): 732 s on 16 vCPUs (Intel Xeon).", "rev-vdW-DF2 search for a saddle and its ends in our DFT code, with the learned potential PET-MAD choosing the steps (143 atoms): 13,755 s on 16 vCPUs (Intel Xeon).", "r²SCAN+rVV10 single point on a slab in our DFT code, with a search for lower electronic states (120 atoms): 262 s on 16 vCPUs (AMD EPYC).", "optB88-vdW single point on a slab in our DFT code, with a search for lower electronic states (120 atoms): 132 s on 16 vCPUs (AMD EPYC).", "RPBE single point on a slab in our DFT code, with a search for lower electronic states (120 atoms): 77 s on 16 vCPUs (AMD EPYC).", "rev-vdW-DF2 single point on a slab in our DFT code, with a search for lower electronic states (143 atoms): 546 s on 32 vCPUs (AMD EPYC).", "r²SCAN+rVV10 single point on a slab in our DFT code, with a search for lower electronic states (143 atoms): 408 s on 32 vCPUs (AMD EPYC).", "optB88-vdW single point on a slab in our DFT code, with a search for lower electronic states (143 atoms): 341 s on 32 vCPUs (AMD EPYC).", "RPBE single point on a slab in our DFT code, with a search for lower electronic states (143 atoms): 527 s on 32 vCPUs (Intel Xeon).", "rev-vdW-DF2 force constants of an adsorbate by finite differences in our DFT code, 4 runs (143 atoms): 3,578 to 10,574 s each on 16 vCPUs (AMD EPYC, Intel Xeon)."]}